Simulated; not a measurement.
{"film": "amorphous In₂O₃", "defect": "one H in an oxygen vacancy", "method": "Plane-wave PAW DFT in VASP 6.6.1, with the potentials In_d, Ga_d_GW, Zn, O and H, at 450 eV, in a periodic amorphous cell of about 72 metal atoms, made self-consistent at the one k-point (¼, ¼, ¼). Each run begins with a rough one in PBEsol, which in a charged cell gives a BRMIX warning, as it starts from neutral atoms. Every run is a single point at a structure that r²SCAN relaxed in our DFT code, in a cell that a learned potential had quenched. A defect's structure is a minimum from a search about one site. It needn't be the lowest there, nor its charge the stable one. The cell has one defect for about 100 O, and a uniform background cancels any charge. Its O are matched to the perfect film's by the least movement, which also names any vacant site, and a distance from the defect is from the nearest of that site and its H. r²SCAN and LAK are meta-GGAs, and HSE06 is a screened hybrid. A shift is a core electron's binding energy, as XPS sees it, less its element's mean in the perfect cell. An initial-state shift has no hole, and is that of the depth of r²SCAN's 1s level, for the metals too. A shift with the hole comes from the cost in total energy of taking an electron from one atom's O 1s, In 3d, Ga 2p or Zn 2p shell and out of the cell, while the valence electrons relax, without spin, and the atoms and the other core electrons are held. That cost less the 1s level's depth is set against its mean over eight O, or two atoms of that metal, drawn at random from the perfect cell, and the difference is added to the initial-state shift. A defect's cell is aligned with the perfect one on the levels of the half of the atoms that lie furthest from the defect. The atoms described are any hydroxyl's O, the nearest metal to any H on metal and, where electrons are trapped, the nearby metal or pair of metals whose spheres gain most s electrons in r²SCAN. Beside an H, those must also match the metals that hold the electrons in our DFT code. If that leaves no O or no metal, the most changed one is added, which is that within 4 Å whose 1s level the defect moves most, up or down. In, Ga and Zn count as bonded to O within 2.65, 2.35 and 2.5 Å, and to H within 2.45, 2.2 and 2.25, and H to O within 1.3.", "film's_making": "The film is modelled by 7 cubic, periodic and stoichiometric cells of 180 atoms, with no surface and no hydrogen of their own. A learned potential cooled each from a melt, at 30 K/ps from 1,900 to 700 K, at no pressure. Most compositions were cooled more slowly, but those like this one then tend to crystallise. 5 more of this film's cells were dropped for beginning to crystallise. r²SCAN relaxed the cells to zero pressure, though a cube keeps a shear stress of about 1 GPa, and aged them: it put a vacancy (neutral, and +2) or a proton at each O, or a hydride beside each metal atom, relaxed, undid that and relaxed again, and kept any form that was over 0.04 eV lower with no O–O or metal–metal bond. A wider search can still find lower ones. A sputtered or ALD film isn't made so, and its structure may differ.", "known_errors": "An initial-state shift can have the wrong sign beside a defect: in our first 450 or so defects, r²SCAN's hole added 0.4 to 1.0 eV at a hydroxyl, and took 0.3 to 1.0 eV from a metal with trapped electrons, 0.2 ± 0.1 from a hydride's metal and 0.1 ± 0.2 from an O beside a vacancy. Beside a charged defect that was alone, with no free carriers, the shifts would be roughly 0.2 eV higher for each positive charge and lower for each negative one, which can be 100% of them, and that isn't added. The few drawn atoms leave the zero of the shifts with a hole unsure by about 0.04 eV, or 8% of a shift of 0.5 eV. In five defects' cells, a cutoff of 600 eV or four k-points moved r²SCAN's shifts by at most 0.01 eV, or 2% of their mean size. Between gases, such shifts were within about 5% of those of PySCF with all electrons, though each metal had only two or three gases. No larger cell was tried, and no second code has repeated a film.", "lab_check": "Against hydroxyls' measured O 1s shifts in eight crystalline hydroxides and oxyhydroxides, r²SCAN's were 14% (0.16 eV) off on average, mostly too small, which passes our bar of 25%. LAK's and HSE06's were 12% off. In amorphous InGaZnO₄, ZnGa₂O₄ and ZnAl₂O₄, seven separations of O 1s from a metal's line, less the same in that metal's own oxide, were 92% (0.23 eV) off in r²SCAN, which misses that bar, though the sources themselves scatter by 0.1 to 0.3 eV. The shifts of metal–metal bonds in GaSe and InSe had the right sign and were 33% too small, but are too few for a test. No shift at a vacancy or a hydride was checked.", "series": "XPS shifts: single H atoms in oxygen vacancies in amorphous In₂O₃", "cell": {"name": "cell 1, site 163", "atoms_with_no_defect": "In72 O108", "side_Å": 13.46, "film's_density_g/cm³": 6.77}, "charge": "+1", "hydrogen_is": "H on metal", "metals_about_the_vacant_site_in_the_perfect_film": "In4", "atoms_within_4_Å_of_the_defect_or_described_below,_by_their_numbers_in_this_cell,_xyz_in_Å": "the vacant site: 0.04 0.07 -0.20; H 179: 0.00 0.00 0.00; In 54: -1.04 -1.64 -0.03; In 26: 1.27 1.22 1.01; In 11: 1.54 -0.53 -1.94; In 34: -1.02 1.71 -1.55; O 175: -2.31 0.17 -0.86; O 119: 2.60 0.00 -0.19; O 74: 0.55 -0.04 2.53; O 122: 0.74 2.58 -0.69; O 142: 0.23 -2.19 -1.68; O 114: 0.10 0.55 -2.87; O 139: -2.16 -1.79 1.77; O 94: 0.03 -3.28 0.92; O 113: -0.05 2.82 2.04; In 68: -1.39 -0.38 3.20; O 137: -2.24 2.99 -0.24; In 41: -3.53 1.44 0.47; O 153: -2.70 1.26 2.44; O 121: -2.59 -2.66 -1.18", "atoms": [{"line": "O 1s of atom 114", "is": "the most changed O within 4 Å", "neighbours_(and_how_many_O_each_metal_has)": "In at 2.03 Å (4 O), In at 2.08 Å (6 O), In at 2.09 Å (5 O)", "from_the_defect_Å": 2.72, "in_the_perfect_film": "In at 2.05 Å (6 O), In at 2.07 Å (5 O), In at 2.11 Å (6 O)", "moved_from_there_Å": 0.15, "initial-state_shift_in_r²SCAN_eV": 0.0, "of_which_the_change_from_the_perfect_film_eV": 0.49, "shift_with_the_hole_eV": {"r²SCAN": 0.13, "LAK": 0.14, "HSE06": 0.12}}, {"line": "In 3d of atom 54", "is": "the nearest metal to an H on metal", "neighbours": "O at 2.13, 2.15, 2.18, 2.18 and 2.36 Å; H at 1.94 Å; nearest metal In at 3.28 Å", "from_the_defect_Å": 1.94, "in_the_perfect_film": "O at 2.08, 2.13, 2.16, 2.18, 2.20 and 2.54 Å; nearest metal In at 3.26 Å", "moved_from_there_Å": 0.06, "initial-state_shift_in_r²SCAN_eV": 0.3, "of_which_the_change_from_the_perfect_film_eV": 0.28, "shift_with_the_hole_eV": {"r²SCAN": 0.15, "LAK": 0.14, "HSE06": 0.15}}], "other_atoms_within_4_Å": {"columns": "the atom (and its neighbours), its distance from the defect in Å, its initial-state shift in r²SCAN, and the change in that from the perfect film, in eV", "rows": ["In 26 (5 O and 1 H, was 6 O) 2.03 0.51 0.41", "In 11 (4 O, was 5 O) 2.37 0.10 0.33", "In 34 (5 O, was 6 O) 2.37 0.19 0.46", "O 175 (In4) 2.45 0.47 0.44", "O 119 (In3) 2.56 0.27 0.30", "O 74 (In3) 2.59 0.04 0.15", "O 122 (In4) 2.65 0.66 0.38", "O 142 (In4) 2.71 0.06 0.16", "O 139 (In4) 3.32 0.56 -0.01", "O 94 (In3) 3.41 -0.29 0.03", "O 113 (In4) 3.48 0.23 0.11", "In 68 (5 O) 3.51 0.40 -0.01", "O 137 (In4) 3.70 0.33 0.18", "In 41 (5 O) 3.84 0.06 0.13", "O 153 (In4) 3.85 0.40 0.03", "O 121 (In4) 3.89 0.32 -0.01"]}, "initial-state_shifts_in_r²SCAN_of_the_cell's_107_O": {"mean_change_from_the_perfect_film_of_the_12_within_4_Å_eV": 0.19, "greatest_eV": {"here": 0.82, "at_the_same_sites_in_the_perfect_film": 0.79}, "number_over_+0.8_eV": {"here": 1, "at_the_same_sites_in_the_perfect_film": 0}}, "rough_addition_to_the_shifts_beside_the_defect_if_it_were_alone,_with_no_background_or_free_carriers,_as_a_point_charge_in_the_film's_calculated_static_permittivity_eV": 0.16, "mean_seconds_for_one_hole_on_16_vCPUs,_with_the_last_two_starting_from_r²SCAN's_orbitals": {"the start in PBEsol": 248, "r²SCAN": 404, "LAK": 584, "HSE06": 2242}, "run_times": ["r²SCAN ground state, with core levels and field gradients, in VASP, 2 runs (180 atoms): 620 to 830 s each on 16 vCPUs (AMD EPYC, Intel Xeon).", "single points with a core hole in r²SCAN, then LAK, then HSE06, in VASP, 2 runs (180 atoms): 2,770 to 4,188 s each on 16 vCPUs (AMD EPYC, Intel Xeon).", "LAK ground state, with core levels and field gradients, in VASP (180 atoms): 987 s on 16 vCPUs (AMD EPYC).", "HSE06 ground state, with core levels and field gradients, in VASP (180 atoms): 2,575 s on 16 vCPUs (Intel Xeon)."]}